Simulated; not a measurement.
{"formula": "Ba2IrAuN", "space_group": "P4/mmm", "property": "electric field gradients and quadrupole couplings", "method": {"name": "r²SCAN+rVV10", "program": "dft", "known_error": "These runs use's own PAW data, which differ from the ground state's."}, "notes": ["The gradients are for atoms at rest. Vzz is the tensor's principal value of largest size. A coupling is the size of eQVzz/h, for the isotope's tabulated quadrupole moment Q (Stone, IAEA, INDC(NDS)-0833, 2021).", "Spin–orbit coupling is left out, which can move the gradients at and beside Ir and Au. In our tests it moved some heavy elements' by next to nothing, and Bi's in Bi₂Se₃ by over half."], "caution": "Some of these results are doubtful; see the notes after them.", "structure": {"cell": {"a": 5.722, "c": 3.76}, "sites": [["Ba", "2e", 0, 0.5, 0.5], ["Ir", "1a", 0, 0, 0], ["Au", "1c", 0.5, 0.5, 0], ["N", "1b", 0, 0, 0.5]], "relaxed_in": "r²SCAN+rVV10", "starting_structure": "a calculated one from the Open Quantum Materials Database"}, "values": {"sites": {"Ba": {"Vzz_1e21_V_per_m2": -21.2, "asymmetry": 0.12, "isotope": "137Ba", "quadrupole_coupling_size_MHz": 121, "highest_NQR_line_MHz": 60.6}, "Ir": {"Vzz_1e21_V_per_m2": -60.0, "asymmetry": 0.0, "isotope": "191Ir", "quadrupole_coupling_size_MHz": 1185, "highest_NQR_line_MHz": 592}, "Au": {"Vzz_1e21_V_per_m2": -4.11, "asymmetry": 0.0, "Vzz_axis": "along c (towards a neighbouring Au)", "isotope": "197Au", "quadrupole_coupling_size_MHz": 54.4, "highest_NQR_line_MHz": 27.2}, "N": {"Vzz_1e21_V_per_m2": -4.22, "asymmetry": 0.0, "isotope": "14N", "quadrupole_coupling_size_MHz": 2.09, "highest_NQR_line_MHz": 1.57}}}, "ground_state": {"method": "r²SCAN+rVV10", "program": "dft", "energy_above_hull_meV_per_atom": 0, "magnetic_order": "none"}, "notes_on_the_results": {"notes": ["At Au, a coarser mesh of k-points changes the gradient by 5%.", "By Löwdin's projections in the DFT code, Au's d orbitals hold 9.74 electrons, and dxy + dx²−y² − (dxz + dyz)/2 − dz² is 0.00, with z along the axis of Vzz. These counts move charge from anions to cations, so they compare only between sites with like neighbours, and to about 0.03 electron. A positive imbalance makes Vzz more positive, but uneven p orbitals, which aren't counted, often outweigh it.", "The gradient at Au is less sure than the known error says. Those of linear gold(I) were 11 to 38% too small, and those of square-planar gold(III) up to 1.9 mm/s off, most of all where the measured one is near zero.", "The gradient at Ir is less sure than the known error says.", "At Ba, Ir and N, a coarser mesh of k-points may change the gradient by up to a quarter, or by 0.04 × 10²¹ V/m² where it is small."]}, "run_times": {"this_property": ["r²SCAN+rVV10 single point with electric field gradients (5 atoms, 3,000 k-points): 26 s on 4 vCPUs (Intel Xeon).", "r²SCAN+rVV10 single point with electric field gradients on a coarser k-mesh as a check (5 atoms, 1,536 k-points): 17 s on 4 vCPUs (Intel Xeon).", "r²SCAN+rVV10 single point (5 atoms, 648 k-points): 15 s on 4 vCPUs (AMD EPYC).", "Together these used 3.9 vCPU-minutes."]}}